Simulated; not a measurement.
{"formula": "Ag2CdSiSe3S", "space_group": "Cm", "property": "large polarons", "method": {"name": "r²SCAN+rVV10, by Fröhlich's model and Feynman's solution of it, from the band masses, the Born charges and the vibrations at Γ, with the response to a field in r²SCAN", "program": "dft", "known_error": "In our tests on six simple semiconductors and halides, the electrons' coupling lay within 20% of the value that follows from measurements in five (listed by Devreese, arXiv:cond-mat/0004497) and was half of it in CuCl (whose measured phonon we took from memory), and holes, edges of d or f bands and compounds of Pb, Bi or Po weren't tested."}, "notes": ["Spin–orbit coupling is left out. Where the edge is made of the p, d or f levels of Se, it can change a mass severalfold, and the other values change with the mass.", "Masses are in electron masses, at the polar phonons' energy from each band edge, and α is the Fröhlich coupling. The model leaves out short-range forces, which can trap a carrier whatever its α.", "Here k is in the reciprocal vectors of the cell that is given.", "The remaining notes are on the crystal's structure and ground state.", "r²SCAN+rVV10 puts Cu's and Ag's filled d levels too high, so such a compound's gap is typically 0.6 to 1.1 eV too narrow, and can close."], "caution": "Some of these results are doubtful; see the notes after them.", "structure": {"cell": {"a": 8.05, "b": 8.149, "c": 7.134, "beta": 123.69}, "sites": [["Ag", "4b", 0, 0.2303, 0], ["Cd", "2a", 0.5122, 0, 0.4839], ["Si", "2a", 1.0114, 0, 0.4836], ["Se", "2a", 0.6703, 0, 0.2408], ["Se", "4b", 0.1157, 0.2221, 0.7178], ["S", "2a", 0.1257, 0, 0.2758]], "relaxed_in": "r²SCAN+rVV10", "starting_structure": "a calculated one from the Open Quantum Materials Database"}, "values": {"electron_frohlich_coupling": 0.432, "electron_polaron_binding_meV": 10, "electron_polaron_mass_m_e": 0.16, "hole_frohlich_coupling": 1.11, "hole_polaron_binding_meV": 27, "hole_polaron_mass_m_e": 1.1, "mean_longitudinal_polar_phonon_meV": 24}, "ground_state": {"method": "r²SCAN+rVV10", "program": "dft", "energy_above_hull_meV_per_atom": 43, "magnetic_order": "none"}, "notes_on_the_results": {"notes": ["ε∞ is 6.84 and ε₀ is 9.88, and 1/ε∞ − 1/ε₀, as a mean over directions, is 0.0447. The longitudinal polar modes that screen most lie between 15 and 60 meV. One mean stands for them only roughly.", "Electrons, at Γ: the conductivity mass is 0.15, and α uses ⟨√m⟩² = 0.15. Summed over the polar modes, α is 0.43, and with a mean phonon of 24 meV the length √(ħ/2mω) is 32.9 Å. The polaron is bound by 10.4 meV, and its mass is 0.16.", "Holes, at the zone-boundary point k = (1, 0, −0.5): the conductivity mass is 0.80, and α uses ⟨√m⟩² = 1.1. Summed over the polar modes, α is 1.11, and with a mean phonon of 24 meV the length √(ħ/2mω) is 12.3 Å. The polaron is bound by 26.9 meV, and its mass is 1.1. With the band's anisotropy, the coupling is taken to add to the polaron's mass as α = 1.64 would in a round band. By direction and band, the masses run from about 0.36 to 8.2 or more, so one mass stands for them only roughly. Another valley at a point near k = (0, 0.04, 0), 0.14 eV further from the gap, is left out.", "With so narrow a calculated gap, ε∞ and a light band's mass can be far off, and the polarons' values with them."]}, "run_times": {"this_property": ["r²SCAN+rVV10 finite-difference Γ-point phonons with their ground state (8 atoms, 128 k-points): 1.9 min on 16 vCPUs (AMD EPYC).", "r²SCAN DFPT permittivity and Born charges with their ground state (8 atoms, 128 k-points, 432-point k-mesh for the density and further k-points of its own for the field's response): 2.3 min on 16 vCPUs (AMD EPYC).", "r²SCAN+rVV10 single point with band energies, 2 runs (8 atoms, 128 k-points, bands at 105 k-points): 12 s each on 16 vCPUs (AMD EPYC).", "r²SCAN+rVV10 single point with band energies, 2 runs (8 atoms, 128 k-points): 20 s (bands at 9 k-points) and 21 s (bands at 8 k-points) on 4 vCPUs (AMD EPYC).", "Together these used 75 vCPU-minutes."]}}